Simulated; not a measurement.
{"formula": "C18H12Br2O2", "space_group": "P2_1", "property": "refractive index and optical absorption", "method": {"name": "r²SCAN+rVV10 by independent particles, moved to HSE06's gap, without excitons, local fields, phonons or spin–orbit coupling", "program": "dft", "known_error": "In our tests on three crystals of molecules or rare-gas atoms the refractive index was 6 to 9% too high, partly because their relaxed cells are denser than the measured ones."}, "notes": ["Local fields, which are strong in a molecule or a molecular ion, would lower the index most along its bonds, and can halve the birefringence, though they hardly changed a carbonate's.", "The onsets rest on HSE06's gap, which is too narrow in such crystals, and leave out excitons, which lower a real edge and so take back much of that error, or reverse it. In our two tests, that gap lay 0.3 and 0.4 eV above the measured edge of absorption.", "The remaining notes are on the crystal's structure and ground state.", "In a crystal of molecules, the gap in r²SCAN+rVV10 was typically 35 to 45% narrower than by G₀W₀ in our tests."], "caution": "The crystal's structure or ground state is in some doubt; see the notes after the results.", "values": {"refractive_index_at_long_wavelengths": 2.01, "electronic_permittivity": 4.03, "refractive_index_at_589_nm": 2.2, "refractive_index_at_589_nm_by_polarisation": {"at 36° from a": 1.72, "along b": 2.3, "at 38° from c": 2.5}, "birefringence_at_long_wavelengths": 0.551, "birefringence_at_589_nm": 0.783, "abbe_number": 4.4, "onset_of_direct_absorption_at_1_per_μm_eV": 2.85, "onset_above_band_gap_eV": 0.28, "onset_of_direct_absorption_at_10_per_μm_eV": 2.88, "direct_absorption_at_589_nm_per_μm": 0, "efficiency_of_an_ideal_solar_cell_0.5_μm_thick_by_direct_absorption_percent": 5.6}, "structure": {"cell": {"a": 4.217, "b": 17.732, "c": 9.574, "beta": 92.48}, "sites": [["C", "2a", 0.0149, 0, 0.0789], ["C", "2a", 0.0214, 0.8683, 0.5668], ["C", "2a", 0.039, 0.101, 0.2533], ["C", "2a", 0.0482, 0.2032, 0.4276], ["C", "2a", 0.0755, 0.7287, 0.3405], ["C", "2a", 0.1357, 0.0277, 0.2118], ["C", "2a", 0.1505, 0.1302, 0.3849], ["C", "2a", 0.1495, 0.7459, 0.6575], ["C", "2a", 0.1706, 0.6444, 0.8335], ["C", "2a", 0.1757, 0.5433, 1.0076], ["C", "2a", 0.2681, 0.7171, 0.7894], ["C", "2a", 0.2808, 0.6167, 0.9668], ["C", "2a", 0.3448, 0.9866, 0.3003], ["C", "2a", 0.3566, 0.0871, 0.4708], ["C", "2a", 0.4539, 0.0166, 0.4274], ["C", "2a", 0.4198, 0.2319, -0.0045], ["C", "2a", 0.474, 0.7599, 0.8757], ["C", "2a", 0.4858, 0.6616, 0.0504], ["H", "2a", 0.0122, 0.2656, 0.7435], ["H", "2a", 0.2129, 0.3558, 0.3951], ["H", "2a", 0.1016, 0.9237, 0.6031], ["H", "2a", -0.0119, 0.3673, 0.5473], ["H", "2a", 0.1028, 0.6713, 0.3004], ["H", "2a", 0.3046, 0.7492, 0.3823], ["H", "2a", 0.2581, 0.2656, 0.9307], ["H", "2a", 0.4245, 0.9315, 0.2684], ["H", "2a", 0.442, 0.1101, 0.5702], ["H", "2a", 0.3794, 0.4844, 0.507], ["H", "2a", 0.4252, 0.1405, 0.8493], ["H", "2a", 0.4494, 0.3147, 0.1592], ["O", "2a", 0.1582, 0.2298, 0.5549], ["O", "2a", 0.2519, 0.8158, 0.6233], ["Br", "2a", 0.1289, 0.9009, 0.0267], ["Br", "2a", 0.3061, 0.5084, 0.1883]], "relaxed_in": "r²SCAN+rVV10", "starting_structure": "a measured one from the Crystallography Open Database"}, "ground_state": {"method": "r²SCAN+rVV10", "program": "dft", "energy_above_hull_meV_per_atom": 230, "magnetic_order": "none"}, "notes_on_the_results": {"notes": ["Every transition is moved up by 0.53 eV, which makes the least direct gap 2.85 eV, as in HSE06. The band gap in HSE06 is 2.57 eV, and without phonons nothing is absorbed between the two.", "The transition across r²SCAN+rVV10's least direct gap, at Γ, is allowed: its Kane energy 2|p|²/m is 1.50 eV, as a mean over polarisations. That is summed over the 2 transitions within about 0.03 eV of the lowest. Another strong transition lies only 0.08 eV higher, and isn't counted.", "Some polarisation reaches 1 per μm at 2.85 eV, and at 3.73 eV all of them do, a spread of 0.88 eV. The first polarisation lies along b and the last at 25° from a, 90° apart.", "Up to 10 eV, the mean ε₂, smoothed by 0.1 eV, has 7 peaks, of which the lowest in energy and the most prominent are 6.2 at 3.0 eV, 4.6 at 3.9 eV, 3.7 at 4.6 eV and 2.4 at 6.1 eV.", "Sunlight (AM1.5G) offers 5.4 mA/cm² above the band gap of 2.57 eV, of which a film 500 nm thick on a mirror, with no reflection at its front, absorbs 2.7 by direct transitions. With only the radiative loss of a perfect absorber with that gap, a film's efficiency would be 5.6%.", "The remaining notes are on the crystal's structure and ground state.", "The crystal's relaxation moved far from the starting structure."]}, "run_times": {"this_property": ["HSE06 single point with band energies (68 atoms, 12 k-points, bands at 5 k-points): 86 s on 32 vCPUs (Intel Xeon).", "r²SCAN+rVV10 single point with independent-particle optics (68 atoms, 24 k-points, 12-point k-mesh for the optics, 279 bands, k·p interpolation between the k-points): 81 s on 16 vCPUs (Intel Xeon).", "r²SCAN+rVV10 single point with independent-particle optics (68 atoms, 24 k-points, 1 k-point for the optics, 89 empty bands): 85 s on 16 vCPUs (Intel Xeon).", "Together these used 90 vCPU-minutes."]}}